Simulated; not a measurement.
{"formula": "KCuZnF6", "space_group": "Imma", "property": "lattice thermal conductivity", "of": {"temperature_K": 300}, "method": {"name": "harmonic phonons by finite displacements in r²SCAN", "program": "Our DFT code for the forces and phonopy 4.13 for the interpolation, with our own scripts for the force constants and sums", "known_error": "In our tests of r²SCAN, 11 of 136 crystals with a measured structure had an imaginary mode, and in 7 crystals whose lowest mode was at 20i to 73i cm⁻¹, VASP's lay within 9 cm⁻¹ of it."}, "notes": ["Wavevectors q are in the reciprocal axes of the conventional cell.", "The remaining notes are on the crystal's structure and ground state.", "r²SCAN can choose the wrong magnetic order, or give one to a crystal that really has none."], "caution": "Some of these results are doubtful; see the notes after them.", "values": {"conductivity_W_per_m_K": null}, "structure": {"cell": {"a": 7.066, "b": 7.193, "c": 10.226}, "sites": [["K", "4e", 0, 0.25, 0.603], ["Cu", "4a", 0, 0, 0], ["Zn", "4c", 0.25, 0.25, 0.25], ["F", "4e", 0, 0.25, 0.3327], ["F", "4e", 0, 0.25, 0.9453], ["F", "16j", 0.1922, 0.0405, 0.1236]], "relaxed_in": "r²SCAN", "starting_structure": "a calculated one from the Alexandria database"}, "ground_state": {"method": "r²SCAN", "program": "our DFT code", "energy_above_hull_meV_per_atom": 9, "magnetic_order": "antiferromagnetic"}, "notes_on_the_results": {"notes": ["No conductivity was calculated, since the Boltzmann equation needs every phonon to be real.", "There are imaginary modes at 5 of the 5 wavevectors that were calculated. The lowest calculated mode is 55i cm⁻¹ at the zone-boundary point q = (0, 0, 1). It has 86% of its kinetic energy on F and 13% on Zn. F moves furthest. So the crystal would distort at 0 K, unless zero-point motion prevents it. Heat can make such a structure stable, which harmonic phonons can't show.", "The remaining notes are on the crystal's structure and ground state.", "Without a U, the gap in r²SCAN of a compound with moments on an open d shell can be several times too narrow."]}, "run_times": {"this_property": ["Our DFT code, r²SCAN single point, 79 runs (spin-polarised): from 49 s to 5.6 min (both of those: 36 atoms, 108 k-points) on 16 vCPUs, summing to 3.7 h.", "Our DFT code, PBEsol+U single point (36 atoms, 24 k-points, spin-polarised): 34 s on 4 vCPUs (Intel Xeon).", "Our DFT code, PBEsol+U single point, 2 runs (36 atoms, spin-polarised): 28 s (128 k-points) and 35 s (72 k-points) on 16 vCPUs (Intel Xeon).", "Our DFT code, PBEsol+U relaxation (36 atoms, 36 k-points, spin-polarised, 5 steps): 29 s on 16 vCPUs (Intel Xeon).", "Our DFT code, PBEsol+U single point with band energies, 3 runs (36 atoms, 72 k-points, spin-polarised): from 42 s (bands at 10 k-points) to 83 s (bands at 72 k-points) on 16 vCPUs (Intel Xeon), summing to 2.9 min.", "Our DFT code, PBEsol+U DFPT permittivity and Born charges with their ground state (36 atoms, 72 k-points, further k-points of its own for the field's response, spin-polarised): 4.4 min on 16 vCPUs (Intel Xeon).", "phonopy, phonon spectrum and thermal properties from given force constants (18 atoms): 5 s on 4 vCPUs (AMD EPYC).", "phonopy, phonon density of states from given force constants (18 atoms): 3 s on 4 vCPUs (AMD EPYC).", "Together these used 62 vCPU-hours."]}}